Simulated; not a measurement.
{"formula": "Pt8Zn", "space_group": "I4/mmm", "property": "Bader charges", "method": {"name": "r²SCAN, with Bader's analysis of the density", "program": "our DFT code", "known_error": "In our tests on over 100 crystals, our DFT code's and VASP's mean charges of an element differed by 0.01 e in the median, and by about 0.3 e at most, in perchlorates, where our DFT code's match a calculation with all the electrons."}, "notes": ["A Bader charge is not an oxidation state: in a salt it's usually smaller, and in an alloy it also counts how the atoms share the space.", "Our own script averages the atoms' charges, and gives any maximum of the density on a bond between two like atoms of a non-metal or metalloid to those atoms.", "Electrons between the atoms, as in an electride, count as an atom's unless the density has a maximum there.", "The values leave out spin–orbit coupling."], "values": {"mean_charges_e": {"Pt": -0.1, "Zn": 0.83}, "mean_basin_volumes_Å3": {"Pt": 15.7, "Zn": 9.5}}, "structure": {"cell": {"a": 8.316, "c": 3.918}, "sites": [["Pt", "8h", 0.3366, 0.3366, 0], ["Pt", "8i", 0.3296, 0, 0], ["Zn", "2a", 0, 0, 0]], "relaxed_in": "r²SCAN", "starting_structure": "a calculated one from the Open Quantum Materials Database"}, "ground_state": {"method": "r²SCAN", "program": "our DFT code", "energy_above_hull_meV_per_atom": 10, "magnetic_order": "none"}, "run_times": {"this_property": ["Our DFT code, r²SCAN single point with Bader charges (9 atoms, 648 k-points): 31 s on 4 vCPUs (AMD EPYC)."]}}